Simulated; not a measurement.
{"formula": "ScNi4Au", "space_group": "F-43m", "property": "shifts of the vibrations at Γ with pressure", "method": {"name": "harmonic modes at Γ, from force constants by displacements in r²SCAN, in cells with 2% less and more volume, with the shape and atoms relaxed, in the same magnetic order", "program": "The DFT code, with our own scripts for the modes and their slopes", "known_error": "In our only test on a metal, Sb, the slope was nearly twice the measured one, while in 14 insulators without moments, half of 62 measured slopes, all under 10 cm⁻¹ per GPa, were met within 0.4."}, "notes": ["A Grüneisen parameter is −d ln ν/d ln V, and a slope is that times the frequency over the bulk modulus, both at zero pressure and 0 K.", "In our tests, two codes' Grüneisen parameters differed by up to 0.15 for lines above 170 cm⁻¹, and mostly by up to 0.4 for those from 90 to 150, and none under 90 was compared. For a line near 90 cm⁻¹ that pressure softens fast, they were −5.9 and −4.4.", "In our tests on 20 non-magnetic metals in r²SCAN, 1.5 times the k-points along each axis changed the highest line's Grüneisen parameter by 3% or less in 18, and by 10 and 14% in the other two.", "The k-points can move a metal's low modes far: in our tests a denser mesh raised one by half in one metal, and made a large imaginary one real in another.", "The values leave out spin–orbit coupling."], "caution": "Some of these results are doubtful; see the notes after them.", "structure": {"cell": {"a": 6.765}, "sites": [["Sc", "4a", 0, 0, 0], ["Ni", "16e", 0.6245, 0.6245, 0.6245], ["Au", "4c", 0.25, 0.25, 0.25]], "relaxed_in": "r²SCAN", "starting_structure": "a calculated one from the Materials Project"}, "values": {"highest_mode_slope_cm-1_per_GPa": 4.5, "highest_mode_gruneisen_parameter": 2.24, "least_gruneisen_parameter_of_modes_from_50_cm-1": 1.2, "modes": [{"frequency_cm-1": 115, "symmetry": "T2", "allowed_in": "Raman and infrared", "gruneisen_parameter": 2.7, "slope_cm-1_per_GPa": 1.8, "kinetic_energy_and_motion": "Au 56%, Ni 43%"}, {"frequency_cm-1": 118, "symmetry": "T1", "allowed_in": "neither Raman nor infrared", "gruneisen_parameter": 1.2, "slope_cm-1_per_GPa": 0.8, "kinetic_energy_and_motion": "Ni 100%"}, {"frequency_cm-1": 202, "symmetry": "E", "allowed_in": "Raman", "gruneisen_parameter": 2.62, "slope_cm-1_per_GPa": 3.0, "kinetic_energy_and_motion": "Ni 100%"}, {"frequency_cm-1": 214, "symmetry": "T2", "allowed_in": "Raman and infrared", "gruneisen_parameter": 2.05, "slope_cm-1_per_GPa": 2.5, "kinetic_energy_and_motion": "Sc 78%, Ni 20%"}, {"frequency_cm-1": 265, "symmetry": "T2", "allowed_in": "Raman and infrared", "gruneisen_parameter": 2.35, "slope_cm-1_per_GPa": 3.6, "kinetic_energy_and_motion": "Ni 88%"}, {"frequency_cm-1": 352, "symmetry": "A1", "allowed_in": "Raman", "gruneisen_parameter": 2.24, "slope_cm-1_per_GPa": 4.5, "kinetic_energy_and_motion": "Ni 100%"}], "bulk_modulus_GPa": 176}, "ground_state": {"method": "r²SCAN", "program": "dft", "energy_above_hull_meV_per_atom": 0, "magnetic_order": "ferromagnetic", "kind_of_order_is_decided_in_this_method": false}, "notes_on_the_results": {"notes": ["If it's really a metal, free electrons largely hide the infrared lines.", "A separate calculation of its harmonic spectrum, by frozen waves, found no imaginary mode at its own wavevectors.", "The remaining notes are on the crystal's structure and ground state.", "The magnetic order is undecided, since the lowest states are too close to rank with confidence. DFT often gives a metal weak moments that the real one lacks, so this one's may not be real."]}, "run_times": {"this_property": ["r²SCAN relaxation in a fixed cell, 3 runs (6 atoms, 11×11×11 k-mesh, spin-polarised, 3 steps): 14 to 15 s each on 16 vCPUs (AMD EPYC), summing to 44 s.", "r²SCAN finite-difference Γ-point phonons with their ground state, 3 runs (6 atoms, 11×11×11 k-mesh, spin-polarised): 2.9 to 3.6 min each on 16 vCPUs (AMD EPYC), summing to 10 min.", "Together these used 2.9 vCPU-hours."]}}